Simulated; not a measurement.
{"material": "amorphous Ge₃₄Se₄₆Te₂₀", "nominal_atomic_percent": {"Ge": 34.0, "Se": 46.0, "Te": 20.0}, "how_its_cells_were_made": "A learned potential (a NEP) cooled 6 melts of about 100 atoms (starting temperature 1200 K) at 0.7 K/ps, under 0.3 GPa, and another, PET-MAD, annealed them. VASP, in r²SCAN+rVV10 without spin, then relaxed each glass's atoms and volume at 0 K. The melts were cooled under a load, which was chosen to bring six trial glasses near their measured densities. So fast a quench leaves more disorder than a real glass has, and the composition may really crystallise or unmix.", "cell": "Number 1 of 6. One cell's values scatter about the glass's.", "atoms_in_the_cell": {"Ge": 34, "Se": 46, "Te": 20}, "structure": {"method": "A learned potential's quench, last relaxed in r²SCAN+rVV10 by our DFT code.", "cubic_cell_side_angstrom": 14.589, "positions_angstrom": {"Ge": [[8.64, 6.89, 8.78], [1.09, 9.11, 11.04], [11.81, 14.44, 1.89], [13.72, 2.92, 8.75], [7.53, 11.22, 4.54], [12.18, 6.32, 2.27], [10.13, 9.53, 4.32], [13.09, 10.89, 2.13], [1.23, 6.18, 14.47], [6.1, 8.2, 10.89], [1.98, 2.83, 13.66], [9.33, 8.36, 12.49], [13.35, 14.0, 8.41], [13.06, 1.41, 5.29], [2.8, 8.2, 8.1], [4.83, 8.92, 3.53], [4.61, 11.25, 12.37], [6.11, 14.21, 6.16], [12.44, 10.69, 10.65], [12.53, 6.27, 13.16], [1.82, 10.76, 4.1], [4.74, 2.48, 4.07], [3.44, 14.57, 11.94], [1.22, 13.51, 5.72], [13.94, 9.26, 7.79], [5.31, 5.43, 4.69], [5.17, 1.5, 0.16], [3.06, 9.34, 0.04], [7.51, 5.04, 11.92], [0.14, 4.58, 1.38], [12.3, 12.62, 13.68], [0.65, 5.53, 9.02], [6.34, 13.69, 9.8], [8.76, 3.19, 0.42]], "Se": [[9.42, 10.98, 6.04], [2.63, 8.54, 4.43], [1.17, 2.45, 1.29], [6.82, 3.58, 4.27], [5.79, 9.92, 5.47], [4.25, 3.44, 13.77], [12.85, 3.39, 6.58], [4.74, 10.31, 1.63], [3.28, 4.33, 4.04], [6.01, 6.94, 2.98], [7.05, 8.81, 13.0], [3.32, 6.98, 0.61], [11.95, 10.48, 0.14], [2.18, 6.87, 10.28], [13.07, 4.94, 9.85], [0.55, 0.76, 4.36], [7.33, 8.83, 8.96], [14.16, 5.38, 3.5], [12.13, 12.64, 3.41], [4.57, 0.87, 2.38], [12.29, 11.82, 8.53], [4.25, 9.56, 10.5], [14.24, 7.86, 14.17], [5.52, 5.9, 10.92], [12.01, 14.24, 6.46], [12.81, 1.1, 10.01], [1.4, 10.27, 8.77], [2.91, 12.49, 11.04], [1.48, 3.32, 8.68], [7.36, 5.15, 14.21], [1.37, 1.13, 12.12], [3.17, 12.65, 4.66], [1.08, 4.71, 12.58], [4.2, 1.08, 5.93], [9.67, 14.55, 0.94], [12.52, 4.43, 0.39], [6.84, 13.4, 4.01], [13.82, 12.13, 11.91], [9.52, 6.35, 11.02], [7.35, 1.4, 13.91], [4.15, 14.03, 14.11], [13.24, 8.46, 10.34], [5.23, 6.2, 6.87], [9.35, 7.34, 5.32], [8.57, 14.16, 9.05], [6.78, 12.28, 11.59]], "Te": [[14.36, 11.31, 5.61], [0.62, 6.88, 6.81], [1.07, 11.03, 1.61], [5.23, 12.42, 7.82], [1.32, 14.28, 8.19], [9.91, 10.57, 11.12], [10.07, 5.37, 3.87], [7.96, 1.17, 7.18], [12.6, 8.87, 3.82], [8.58, 10.14, 2.39], [5.02, 1.31, 10.35], [10.49, 3.0, 12.9], [9.91, 3.5, 8.92], [8.41, 2.61, 11.1], [10.46, 7.44, 0.01], [7.53, 4.79, 7.74], [9.76, 13.16, 13.31], [10.85, 7.45, 7.47], [13.68, 14.55, 0.13], [11.45, 1.97, 3.35]]}}, "density": {"method": "The volume that VASP's r²SCAN+rVV10 gave after the learned potential's quench.", "known_error": "It was about 4% under the measured density in 32 chalcogenide glasses and films.", "g_per_cm3": 4.63}, "thermal_conductivity": {"method": "Calculated by the harmonic theory of Allen and Feldman, in r²SCAN+rVV10 without spin, by our plane-wave PAW DFT code. That relaxed the cell's atoms again at its volume, to 0.003 eV/Å, and found its force constants by perturbation theory, at 300 eV and Γ. They were interpolated to 4×4×4 wavevectors, with the long-ranged forces of the Born charges. A mode's diffusivity sums its couplings to the others by the heat flux, and we gave that sum's delta function a Gaussian's standard deviation of 0.37 meV, which is four spacings of the lower half of the modes. The modes have Bose–Einstein statistics, and the structure is frozen at every temperature. Anharmonicity, the long free paths of sound waves, any electrons' heat and a film's interfaces are left out.", "known_error": "It usually reads low, and it failed its check on changes. For about 35 chalcogenide glasses and films at room temperature, it gave a median of about 0.75 of the measured value, and 0.6 to 1.15 for eight in ten. Most bulk selenides read about 0.7, as did Ge₂Sb₂Te₅, the best-measured film, while one laboratory's films and two Te-rich glasses mostly read high. It followed the changes among bulk Ge–Ga–Se glasses, but among like tellurides it did worse than assuming none. Other temperatures are unchecked, and many such glasses soften or crystallise below 600 K.", "at_300_k_w_per_m_k": 0.142, "along_x_y_and_z_at_300_k_w_per_m_k": [0.115, 0.18, 0.131], "by_temperature_w_per_m_k": {"100 K": 0.128, "150 K": 0.136, "200 K": 0.139, "250 K": 0.141, "300 K": 0.142, "400 K": 0.143, "500 K": 0.144, "600 K": 0.144}}, "dielectric_response": {"method": "Perturbation theory in r²SCAN+rVV10 by our DFT code, on one shifted k-point, with the ions' part from the harmonic modes at Γ. One soft mode can dominate that part in a cell.", "known_error": "These weren't checked against measurements, and defect levels in a quenched cell's gap can inflate them. In 99 chalcogenide cells the electronic constant was a median 6% above that of a method in VASP, and the static one 9%.", "electronic_dielectric_constant": 8.69, "static_dielectric_constant": 13.2, "mean_born_charges_e": {"Ge": 2.3, "Se": -1.5, "Te": -0.46}}, "run_times": ["r²SCAN+rVV10 relaxation, perturbation theory with a field and Allen–Feldman sums in our DFT code (100 atoms): 1,105 s on 16 vCPUs (AMD EPYC)."]}